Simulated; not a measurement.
{"formula": "Fr2AgSbI6", "space_group": "Fm-3m", "property": "spin–orbit splittings at the band edges", "method": {"name": "r²SCAN with spin–orbit coupling", "program": "dft", "known_error": "In our tests on 11 semiconductors with no atom heavier than tellurium, r²SCAN's split-off energies were typically 5% under the measured ones (in Carrier and Wei, arXiv:cond-mat/0403409), while its gaps are usually too narrow, and its spin splittings have had only one test against measurement (Sakano et al., arXiv:1205.3005)."}, "notes": ["The bands, and so the gap, were made self-consistent with spin–orbit coupling, with no atom moved.", "The crystal has an inversion, which with time reversal keeps every level twofold, so no band's spins are split.", "The remaining notes are on the crystal's structure and ground state.", "Nearly all the compounds of Fr from which the hull is built are copies of like elements' compounds, so a missing competing phase is likelier than usual.", "r²SCAN+rVV10 puts Cu's and Ag's filled d levels too high, so such a compound's gap is typically 1 to 2 eV too narrow, and can close."], "values": {"r²SCAN_gap_without_the_coupling_eV": 0.55, "r²SCAN_gap_with_the_coupling_eV": 0.48, "valence_top_at": "X", "conduction_bottom_at": "L", "valence_spin_splitting_meV": 0, "valence_spin_splitting_coefficient_α_eV_Å": 0, "conduction_spin_splitting_meV": 0, "conduction_spin_splitting_coefficient_α_eV_Å": 0}, "structure": {"cell": {"a": 11.932}, "sites": [["Fr", "8c", 0.25, 0.25, 0.25], ["Ag", "4a", 0, 0, 0], ["Sb", "4b", 0.5, 0.5, 0.5], ["I", "24e", 0.2482, 0, 0]], "relaxed_in": "r²SCAN+rVV10", "starting_structure": "a guess, made by putting other elements into another crystal's structure, with its cell estimated from like compounds, by learned potentials and a fit to DFT's volumes"}, "ground_state": {"method": "r²SCAN+rVV10", "program": "dft", "energy_above_hull_meV_per_atom": 11, "magnetic_order": "none"}, "notes_on_the_results": {"notes": ["Without the coupling, neither edge is a threefold level that lies clear of the other bands, so no split-off energy is given."]}, "run_times": {"this_property": ["r²SCAN single point, 2 runs (10 atoms): 19 s (3×3×3 k-mesh) and 35 s (5×5×5 k-mesh) on 4 vCPUs (Intel Xeon).", "r²SCAN single point with band energies, 3 runs (10 atoms, 4×4×4 k-mesh): from 39 s (bands at 15 k-points) to 68 s (bands at 34 k-points) on 4 vCPUs (Intel Xeon), summing to 2.8 min.", "r²SCAN+SOC single point with band energies (10 atoms, 4×4×4 k-mesh, with a search for the band edges over many further k-points): 3.7 min on 16 vCPUs (Intel Xeon).", "Together these used 74 vCPU-minutes."]}}